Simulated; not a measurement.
{"material": "amorphous SiO₂/largely crystalline HfO₂ with an oxide layer of 75% Ho and 25% Ba", "family": "dipole layers between amorphous silica and largely crystalline hafnia", "design": {"dopant": "Ba", "codopant": "Ho", "share": 75}, "added_cations_1e14_per_cm2": {"Ba": 1.81, "Ho": 5.44}, "method": "Learned potentials made this structure. NEP89 quenched the two films, and PET-MAD relaxed them, and then, with every mass set to 25 u, melted the middle of the stack at 5000 K, held it at 3200 K for 4.5 ps, cooled it to 1400 K in 9 ps and then to 100 K, and relaxed it. r²SCAN in our DFT code at 500 eV (PAW, Γ point, dipole correction) then relaxed it for up to 12 steps, towards 0.12 eV/Å. Atoms tagged 0 stayed where the potentials put them, and those tagged 2 moved as one body. The undoped stacks' and crystalline oxides' values were calculated beforehand in our DFT code, with the same PAW files. A threshold shift is the vacuum step of a blank, which is the same stack with a layer of HfO₂, less this stack's. The learned potential is poor for open 4f shells, so it melted Y in place of Ho, and only the DFT relaxation tells the two apart. There Ho is trivalent, with its 4f electrons held in the core, so their levels are left out of the gap.", "check_against_measurements": "This method missed its check: for six elements, differences between mean shifts were 0.32 V off, where 0.25 was allowed and predicting no change gives 0.44. That supports a large change's direction, and not its size. The other quantities are unchecked. No measured shift was compared for Ba. No measured shift was compared for Ho.", "limits": "There is no silicon channel, gate metal or fixed charge, and the layer was put at the interface by hand. The potentials have no explicit long-range electrostatics. PET-MAD's energies favour large dipoles more than r²SCAN's do, so it probably exaggerates differences between layers. The slab's free faces can set its gap. The melt's height is fixed by an assumed volume for each oxide, which the added thickness mostly repeats.", "note": "This is one small glass. Its step scatters from glass to glass by 0.6 to 1.2 V, depending on the layer, so only the mean of many is a prediction. A state's shares are as our DFT code divides it among the atoms, and another division would give other shares.", "caution": "Some of these results are doubtful; see the notes after them.", "zero_of_the_shifts": "The blank only adds HfO₂ to HfO₂, which should shift nothing, yet its vacuum step lies 0.26 ± 0.05 V from that of the stack with no layer, for an unknown cause. So the zero of these shifts is unsure by about that much, and those from the blank were mostly more negative than the measured ones.", "threshold_shift_of_all_cells_V": {"mean": -0.553, "standard_error": 0.078, "cells": 128, "mean_from_the_stack_with_no_layer": -0.289}, "r2SCAN": {"vacuum_step_hafnia_less_silica_eV": -0.563, "slab_gap_eV": 4.006, "highest_filled_state_shares": {"O": 0.95, "Si": 0.0, "Hf": 0.05, "Ba": 0.0, "Ho": 0.0}, "lowest_empty_state_shares": {"O": 0.65, "Si": 0.09, "Hf": 0.03, "Ba": 0.06, "Ho": 0.18}, "threshold_shift_V": -1.056, "largest_force_left_eV_per_angstrom": 0.119, "dopants": {"Ba": {"effective_coordination_number": 4.6, "oxygen_bond_angstrom": 2.744, "share_of_its_oxygens_on_Si": 0.8, "share_of_its_oxygens_on_Hf": 0.3}, "Ho": {"effective_coordination_number": 4.73, "oxygen_bond_angstrom": 2.204, "share_of_its_oxygens_on_Si": 0.67, "share_of_its_oxygens_on_Hf": 0.46}}, "Si_O_Si_bridges": 39, "oxygens_on_one_Si": 18, "O_O_bonds": 0}, "structure_from_the_learned_potentials": {"cell_angstrom": [10.5, 10.5, 30.0], "elements": "O O O O O O Si Si O Si Si O Si Si O O O Si O O O O O Si O Si O O O O O O Si O O Si Si Si O Si O O O O Si O O O Si O O Si Si Si O Si O O O Si O Si O O O Si O O O Si O O O Hf O Hf O O Hf O O O O O Hf Hf O O O O O O Hf O Hf O O O O Hf O O O O O O Hf Hf Hf Hf O O Hf O O O Hf Hf O O O Hf O O O Hf Hf Hf O Hf O O O Hf Hf O O Hf O O O O O Hf Ba O O O Ho Ho Ho O O Ho O O Ba O Ho O O Ho O", "tags": "0100101101011100000011111000011001011101100101010000111000100011111111112112211222121222121121121111222111121211222221222121222221211211121121111111111111111111111", "positions_angstrom": [[6.141, 8.973, 7.715], [2.624, 0.845, 13.07], [9.391, 1.949, 9.475], [10.166, 5.298, 6.669], [0.71, 7.698, 10.352], [6.963, 2.756, 8.828], [8.345, 3.203, 9.641], [10.477, 6.092, 14.062], [1.742, 6.793, 5.897], [4.6, 8.619, 10.783], [8.683, 5.002, 7.275], [8.869, 0.425, 11.639], [5.068, 4.509, 16.281], [3.195, 9.532, 15.734], [5.403, 3.307, 6.87], [3.148, 7.397, 8.074], [1.824, 9.548, 8.398], [3.17, 6.574, 6.669], [3.683, 3.306, 8.848], [4.172, 9.455, 9.464], [6.225, 8.752, 11.05], [9.067, 5.383, 14.403], [8.64, 7.597, 11.133], [3.379, 3.614, 10.407], [4.289, 7.034, 10.6], [0.199, 6.823, 6.419], [8.494, 9.266, 6.991], [4.538, 7.1, 5.941], [6.724, 8.22, 5.42], [3.122, 2.178, 11.036], [3.698, 10.345, 17.031], [7.877, 6.436, 7.054], [0.592, 8.653, 8.985], [2.134, 4.585, 10.813], [10.077, 9.801, 9.468], [9.854, 0.61, 10.377], [10.138, 7.051, 11.381], [4.082, 0.054, 13.019], [7.638, 0.006, 9.229], [7.137, 7.542, 11.733], [4.342, 9.922, 14.541], [3.407, 5.007, 6.921], [8.854, 4.558, 8.849], [10.255, 5.389, 11.364], [5.357, 8.448, 6.358], [7.166, 10.167, 16.941], [4.016, 9.436, 6.7], [1.743, 10.001, 15.266], [8.147, 7.855, 6.209], [7.968, 3.675, 6.59], [6.979, 1.038, 6.882], [7.304, 10.127, 7.703], [1.844, 1.628, 11.873], [5.242, 5.745, 10.323], [5.345, 0.885, 12.524], [4.506, 4.257, 7.836], [0.11, 7.644, 7.821], [5.345, 5.358, 8.75], [6.889, 7.532, 13.312], [3.329, 9.028, 8.149], [9.567, 7.525, 5.441], [6.842, 2.643, 7.218], [7.768, 3.15, 11.149], [7.6, 2.108, 16.749], [3.844, 9.221, 12.074], [8.421, 0.764, 17.006], [4.668, 4.396, 11.061], [9.127, 0.556, 18.509], [6.614, 6.085, 11.11], [0.99, 4.485, 11.967], [10.384, 7.386, 12.987], [0.919, 2.9, 12.36], [10.418, 3.69, 24.578], [3.453, 9.43, 19.164], [10.495, 7.921, 20.53], [10.416, 10.38, 23.053], [5.167, 9.262, 22.766], [6.868, 2.698, 20.65], [5.073, 6.79, 20.474], [5.166, 6.54, 22.566], [5.167, 4.011, 22.756], [6.914, 3.691, 24.576], [1.651, 2.936, 18.759], [8.666, 9.266, 22.76], [5.294, 1.403, 20.464], [6.916, 5.129, 23.047], [10.419, 6.496, 24.518], [10.414, 1.247, 24.53], [7.036, 0.239, 20.929], [1.666, 9.261, 22.761], [10.398, 5.425, 20.862], [3.334, 5.361, 20.94], [1.666, 7.788, 24.15], [3.465, 0.114, 20.855], [3.437, 4.11, 19.241], [8.667, 4.016, 22.764], [10.346, 0.133, 20.847], [8.548, 5.653, 18.889], [5.13, 5.267, 19.207], [6.71, 8.793, 18.443], [5.174, 1.29, 22.569], [8.666, 6.543, 22.564], [3.413, 8.936, 24.58], [6.737, 7.89, 20.411], [3.41, 7.976, 20.732], [5.353, 10.493, 18.95], [6.894, 4.164, 19.247], [1.666, 2.542, 24.155], [8.599, 6.934, 20.471], [5.166, 7.79, 24.153], [1.773, 5.474, 18.984], [5.167, 2.736, 18.703], [10.419, 5.127, 23.047], [3.417, 6.494, 24.522], [1.671, 6.538, 22.564], [10.415, 8.938, 24.577], [3.416, 10.375, 23.052], [10.495, 9.318, 19.017], [6.916, 6.497, 24.521], [6.917, 8.939, 24.579], [8.668, 1.295, 22.569], [1.658, 1.528, 20.419], [1.668, 4.008, 22.76], [10.468, 4.681, 17.172], [3.418, 3.688, 24.577], [3.417, 5.126, 23.047], [8.666, 7.793, 24.149], [5.168, 2.543, 24.151], [3.419, 1.246, 24.521], [8.7, 1.525, 20.432], [1.662, 1.288, 22.572], [6.996, 5.407, 20.927], [4.854, 7.954, 18.627], [6.917, 10.381, 23.054], [10.422, 4.19, 19.21], [1.889, 8.073, 18.72], [1.174, 5.134, 13.456], [8.667, 2.542, 24.155], [7.035, 7.524, 16.769], [10.485, 2.66, 20.672], [6.921, 1.248, 24.529], [10.395, 8.541, 17.166], [4.934, 3.01, 15.659], [1.712, 6.827, 20.499], [6.875, 4.184, 13.334], [3.631, 4.827, 17.077], [3.449, 2.611, 20.601], [0.894, 0.752, 10.965], [5.629, 7.656, 15.156], [5.53, 1.378, 16.991], [8.533, 5.738, 16.699], [1.674, 0.143, 18.918], [3.425, 7.929, 15.903], [1.906, 6.534, 17.046], [8.598, 8.47, 19.054], [0.506, 6.858, 15.359], [1.159, 2.21, 16.333], [5.277, 5.571, 15.034], [10.343, 9.103, 15.212], [8.691, 3.13, 19.028], [9.58, 0.539, 15.89], [6.935, 0.907, 10.973], [6.547, 4.64, 17.086]]}, "structure_after_r2SCAN": {"cell_angstrom": [10.5, 10.5, 30.0], "elements": "O O O O O O Si Si O Si Si O Si Si O O O Si O O O O O Si O Si O O O O O O Si O O Si Si Si O Si O O O O Si O O O Si O O Si Si Si O Si O O O Si O Si O O O Si O O O Si O O O Hf O Hf O O Hf O O O O O Hf Hf O O O O O O Hf O Hf O O O O Hf O O O O O O Hf Hf Hf Hf O O Hf O O O Hf Hf O O O Hf O O O Hf Hf Hf O Hf O O O Hf Hf O O Hf O O O O O Hf Ba O O O Ho Ho Ho O O Ho O O Ba O Ho O O Ho O", "tags": "0100101101011100000011111000011001011101100101010000111000100011111111112112211222121222121121121111222111121211222221222121222221211211121121111111111111111111111", "positions_angstrom": [[6.141, 8.973, 7.715], [2.653, 0.839, 13.048], [9.391, 1.949, 9.475], [10.166, 5.298, 6.669], [0.789, 7.684, 10.299], [6.963, 2.756, 8.828], [8.359, 3.216, 9.64], [10.981, 6.358, 13.993], [1.742, 6.793, 5.897], [4.635, 8.608, 10.766], [8.683, 5.002, 7.275], [8.823, 0.439, 11.625], [5.744, 4.789, 16.275], [3.806, 9.752, 15.747], [5.403, 3.307, 6.87], [3.148, 7.397, 8.074], [1.824, 9.548, 8.398], [3.17, 6.574, 6.669], [3.683, 3.306, 8.848], [4.172, 9.455, 9.464], [6.257, 8.74, 10.995], [9.61, 5.72, 14.556], [8.724, 7.595, 11.029], [3.389, 3.622, 10.395], [4.316, 7.027, 10.588], [0.199, 6.823, 6.419], [8.494, 9.266, 6.991], [4.538, 7.1, 5.941], [6.724, 8.22, 5.42], [3.081, 2.194, 11.014], [4.442, 10.694, 16.897], [7.877, 6.436, 7.054], [0.592, 8.653, 8.985], [2.118, 4.595, 10.671], [10.077, 9.801, 9.468], [9.833, 0.603, 10.387], [10.215, 7.086, 11.351], [4.142, 0.088, 12.894], [7.638, 0.006, 9.229], [7.228, 7.576, 11.656], [4.674, 10.072, 14.368], [3.407, 5.007, 6.921], [8.854, 4.558, 8.849], [10.276, 5.419, 11.408], [5.357, 8.448, 6.358], [7.855, 10.566, 16.944], [4.016, 9.436, 6.7], [2.287, 10.167, 15.499], [8.147, 7.855, 6.209], [7.968, 3.675, 6.59], [6.979, 1.038, 6.882], [7.304, 10.127, 7.703], [1.835, 1.661, 11.887], [5.274, 5.736, 10.346], [5.303, 0.955, 12.262], [4.506, 4.257, 7.836], [0.11, 7.644, 7.821], [5.345, 5.358, 8.75], [7.17, 7.675, 13.244], [3.329, 9.028, 8.149], [9.567, 7.525, 5.441], [6.842, 2.643, 7.218], [7.814, 3.203, 11.148], [8.322, 2.455, 16.554], [3.86, 9.211, 12.047], [9.131, 1.122, 16.897], [4.665, 4.397, 11.054], [9.913, 0.98, 18.368], [6.652, 6.108, 11.112], [1.078, 4.548, 11.908], [10.606, 7.541, 12.877], [0.957, 2.979, 12.361], [11.132, 4.117, 24.51], [4.14, 9.815, 19.122], [11.179, 8.34, 20.479], [11.13, 10.808, 22.985], [5.881, 9.689, 22.698], [7.585, 3.109, 20.613], [5.764, 7.183, 20.416], [5.88, 6.967, 22.499], [5.881, 4.438, 22.689], [7.628, 4.118, 24.508], [2.316, 3.348, 18.723], [9.38, 9.693, 22.692], [6.0, 1.816, 20.399], [7.63, 5.556, 22.979], [11.133, 6.924, 24.45], [11.128, 1.674, 24.462], [7.763, 0.647, 20.825], [2.379, 9.688, 22.693], [11.1, 5.847, 20.79], [4.046, 5.795, 20.877], [2.38, 8.215, 24.082], [4.141, 0.529, 20.779], [4.127, 4.527, 19.173], [9.381, 4.442, 22.696], [11.069, 0.53, 20.738], [9.19, 6.058, 18.877], [5.839, 5.652, 19.159], [7.371, 9.194, 18.414], [5.888, 1.716, 22.501], [9.38, 6.97, 22.496], [4.127, 9.364, 24.512], [7.424, 8.303, 20.355], [4.099, 8.4, 20.678], [6.022, 10.876, 18.9], [7.598, 4.562, 19.22], [2.38, 2.968, 24.087], [9.28, 7.358, 20.428], [5.88, 8.217, 24.085], [2.49, 5.882, 18.947], [5.915, 3.093, 18.647], [11.132, 5.554, 22.979], [4.131, 6.921, 24.454], [2.385, 6.965, 22.496], [11.129, 9.365, 24.509], [4.13, 10.802, 22.984], [11.18, 9.674, 18.946], [7.63, 6.924, 24.453], [7.631, 9.366, 24.511], [9.381, 1.722, 22.501], [2.349, 1.937, 20.351], [2.382, 4.435, 22.692], [11.15, 5.336, 17.189], [4.132, 4.115, 24.509], [4.131, 5.554, 22.979], [9.38, 8.22, 24.081], [5.882, 2.97, 24.083], [4.133, 1.673, 24.454], [9.415, 1.936, 20.357], [2.376, 1.715, 22.504], [7.687, 5.834, 20.883], [5.531, 8.339, 18.591], [7.631, 10.808, 22.986], [11.114, 4.618, 19.152], [2.531, 8.51, 18.676], [1.503, 5.293, 13.281], [9.381, 2.97, 24.088], [7.652, 7.927, 16.714], [11.174, 3.074, 20.628], [7.635, 1.675, 24.461], [11.009, 8.564, 17.112], [5.696, 3.299, 15.601], [2.41, 7.241, 20.449], [7.52, 4.252, 13.564], [4.327, 5.046, 17.074], [4.152, 3.017, 20.517], [0.849, 0.768, 11.028], [6.164, 7.874, 15.159], [6.26, 1.728, 16.975], [9.131, 6.222, 16.724], [2.371, 0.576, 18.778], [4.06, 8.174, 15.992], [2.31, 6.938, 17.017], [9.283, 8.91, 18.998], [1.306, 7.202, 15.058], [1.988, 2.147, 16.498], [5.901, 5.823, 15.014], [10.93, 9.299, 15.184], [9.396, 3.524, 18.932], [10.25, 0.75, 15.788], [6.944, 1.041, 10.905], [7.232, 4.987, 17.05]]}, "notes_on_the_results": {"known_limit": "Where our DFT code holds a lanthanide's 4f shell in the core, it uses pslibrary's PAW files with an added f projector. That projector was set by agreement with VASP, so a repeat in VASP isn't wholly independent. "}, "run_times": ["melt and quench of 2 cells with the learned potential PET-MAD, 64 runs (163 atoms): 2,783 to 5,676 s each on 4 vCPUs (AMD EPYC, Intel Xeon).", "r²SCAN relaxation in our DFT code, 128 runs (163 atoms): 131 to 1,271 s each on 16 vCPUs (AMD EPYC, Intel Xeon).", "HSE06 single point in our DFT code, 4 runs (163 atoms): 660 to 1,453 s each on 16 vCPUs (Intel Xeon)."]}